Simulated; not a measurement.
{"formula": "ZnTe", "space_group": "F-43m", "property": "relaxed structure and ground state", "method": {"name": "PBEsol", "program": "VASP 6.6.1", "in_general": "The crystal is relaxed with density functional theory in VASP, a plane-wave PAW code, using PBEsol, a GGA functional, with spin. DFT starts from a learned potential's guess (PET-MAD or PET-OMat) where that lies near the starting structure, and from the starting structure too where the guess goes far. A few collinear magnetic orders are tried wherever a moment survives, and the relaxation keeps the starting symmetry unless such an order lowers it. All this is at 0 K, for perfectly ordered crystals, without zero-point energy, spin–orbit coupling, a Hubbard U or long-range dispersion forces. VASP gives the energies, forces and stresses, and our own optimiser moves the atoms and the cell, with the stress corrected for the finite cutoff.", "caveats": ["Spin–orbit coupling, which is left out, may narrow this gap. In our tests on 257 tellurides, pooled over methods from PBE and r²SCAN to hybrids and G₀W₀, it took 0.2 eV off the gap in the median, and up to 0.6."]}, "values": {"volume_Å3_per_atom": 27.95, "density_g_per_cm3": 5.73, "formation_energy_eV_per_atom": -0.402, "band_gap_eV": 1.23, "least_direct_gap_eV": 1.23, "magnetic_order": "none"}, "structure": {"cell": {"a": 6.07}, "sites": [["Zn", "4a", 0, 0, 0], ["Te", "4c", 0.25, 0.25, 0.25]], "relaxed_in": "PBEsol", "starting_structure": "a measured one from the Crystallography Open Database", "before_relaxation": {"space_group": "F-43m", "cell": {"a": 6.079}, "sites": [["Zn", "4a", 0, 0, 0], ["Te", "4c", 0.25, 0.25, 0.25]]}}, "measured": ["Measured at an unlisted temperature: a = 6.089 Å (Juza et al., Zeitschrift für anorganische und allgemeine Chemie 285, 61, 1956; COD 1540181). The relaxed volume is 0.9% smaller.", "The calculation began from the structure of COD 1523214 (Baudour et al., Journal of Physics and Chemistry of Solids, 1989, doi:10.1016/0022-3697(89)90493-9)."], "notes_on_the_results": {"notes": ["Relaxed ZnTe: space group F-43m, 2 atoms in the primitive cell, 27.95 Å³ per atom, 5.73 g/cm³", "Neighbours: Zn has 4 Te at 2.63 Å [ZnTe₄ tetrahedron]. Te has 4 Zn at 2.63 Å.", "Formation energy: −0.402 eV per atom, from hcp Zn (space group P6_3/mmc) and trigonal Te (space group P3_121).", "Magnetism: no moments survive from a start with parallel spins.", "Band gap (PBEsol): 1.23 eV, direct, at Γ. Spin–orbit coupling, which is left out, may narrow this gap. In our tests on 257 tellurides, pooled over methods from PBE and r²SCAN to hybrids and G₀W₀, it took 0.2 eV off the gap in the median, and up to 0.6."]}, "run_times": {"this_calculation": ["VASP, PBEsol single point, 2 runs (2 atoms): 8 s (5×5×5 k-mesh, spin-polarised, light settings) and 9 s (7×7×7 k-mesh) on 16 vCPUs (AMD EPYC).", "The learned potential PET-OMat, finite-difference Hessian to precondition DFT's relaxation (2 atoms): 9 s on 4 vCPUs (AMD EPYC).", "VASP, PBEsol relaxation (2 atoms, 5×5×5 k-mesh, 2 steps): 6 s on 16 vCPUs (Intel Xeon).", "VASP, PBEsol single point with band energies (2 atoms, 6×6×6 k-mesh, bands at 54 k-points): 13 s on 16 vCPUs (AMD EPYC).", "Together these used 10 vCPU-minutes."]}}